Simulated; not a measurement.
{"material": "Hf0.5Zr0.5O2, as a (001) film at -1% biaxial strain", "wanted": "its permittivity, stiffness and piezoelectric constants", "series": ["Hf0.5Zr0.5O2, in a cell of 32 formula units, as a (001) film: the strain changes", "Fluorite oxides, in a cell of 32 formula units, as a (001) film at -1% strain: the host changes", "Hf0.5Zr0.5O2, in a cell of 32 formula units, as a film at -1% strain: the film's plane changes"], "method": "Plane-wave PAW DFT in our DFT code, at 0 K, in a neutral periodic cell of 32 formula units, Hf16Zr16O64, with a smooth cutoff centred at 570 eV (510 in HSE06). Structures were searched with the learned potential PET-MAD, and relaxed on the forces of r²SCAN+rVV10. The cations are in one fixed quasi-random arrangement. The film is a bulk cell with no surfaces, whose plane is held at this strain from the same composition's stress-free polar phase (positive is tensile). It can stretch and shear out of that plane. The other phases are clamped to that plane, each in the lowest of the orientations that fit it best. One that wasn't found may last in an orientation that fits less well. Values in r²SCAN, PBEsol and LDA are each relaxed again in that functional, on its own lattice. Gaps are between the last filled and the first empty level on four k-points that include Γ, after a search for lower electronic states, and HSE06's are on the r²SCAN+rVV10 structures. Optical permittivities and Born charges are by perturbation theory, on k-points that our DFT code refines. The ions' harmonic response, the stiffness and the Berry phases are by finite differences on the k-point (¼, ¼, ¼).", "definitions": "Permittivities are relative and at fixed strain, stiffnesses are at fixed field, and piezoelectric constants are the proper ones. All are those of one domain, with no part from moving walls, hopping defects or a change of phase. Axes 1, 2 and 3 are x, y and z, which lie along or near each cell's a, b and c. In the polar phase a is the long axis, and c points along the polarisation as counted from the fluorite structure. The tetragonal phase has a cell like the fluorite's, and its fourfold axis is that of its largest shift, which is usually a. d33f is along the normal of the film, with the plane across it clamped. A mean is a third of the trace. Stiffnesses are the slopes of the stress in the strained state, and C13 is that of σ3. The effective polar frequency is that at which one vibration with all the Born charges' strength would give the ions' part of the permittivity. The shifts are means along axis 3, for a field or a strain along it, and linearity is tested only there. Coordinations are Hoppe's effective ones.", "known_errors": ["Mean errors of r²SCAN+rVV10 against measurements at room temperature, with marks that were set beforehand: monoclinic and polar fluorites' static permittivity, 17% on 4 values (mark 25%); bulk yttria-stabilised zirconia's static permittivity, 21% on 4 values (mark 20%) and 44% on 1 change with doping, which misses; doped tetragonal and cubic films' static permittivity, 41% on 6 values (mark 25%), which misses; yttria-stabilised zirconia's optical permittivity, 9% on 1 value (mark 10%).", "For HfO2 and its alloys alone, the sizes were off by these amounts: static permittivity −31 to +145% (8 values).", "For ZrO2 and its alloys alone, the sizes were off by these amounts: static permittivity −11 to +27% (6 values); optical permittivity +9% (1 value).", "Laboratories differ by up to about half on these permittivities. Stiffnesses, piezoelectric constants, strained films and uncompensated vacancies weren't checked against measurements.", "Against denser k-meshes, in one or two doped cells, the semilocal permittivities, stiffnesses and e33 moved by 0.2% at most, and the shears' e by under 2%, but the one k-point splits tetragonal HfO2's two equal principal values by up to 6%.", "In 16 polar cells VASP, along our DFT code's patterns of shifts, differed on average by 2.9% in the ions' part of ε33, 3.7% in e33 and 0.6% in C33.", "In 3 doped hafnias, the standard deviation between two or three quasi-random arrangements was 0 to 2% in the monoclinic phase's mean static permittivity, 1 to 5% in the polar one's, 18 to 39% in the tetragonal one's and 7 to 43% in e33.", "In 5 doped zirconias, the standard deviation between two or three quasi-random arrangements was 0 to 1% in the monoclinic phase's mean static permittivity, 1 to 10% in the polar one's, 2 to 7% in the tetragonal one's and 3 to 32% in e33."], "phases": {"polar orthorhombic (Pca2₁)": {"mean_static_permittivity": {"r²SCAN+rVV10": 22.0, "r²SCAN": 22.7, "PBEsol": 23.3, "LDA": 22.0}, "static_permittivity_normal_to_the_film": {"r²SCAN+rVV10": 23.2, "r²SCAN": 23.9, "PBEsol": 24.0, "LDA": 22.6}, "static_permittivity_11_22_33": {"r²SCAN+rVV10": [19.4, 23.5, 23.2], "r²SCAN": [19.8, 24.3, 23.9], "PBEsol": [20.5, 25.3, 24.0], "LDA": [19.4, 23.9, 22.6]}, "mean_optical_permittivity": {"r²SCAN+rVV10": 4.9, "r²SCAN": 4.88, "PBEsol": 5.33, "LDA": 5.33}, "e33_C_per_m2": {"r²SCAN+rVV10": -1.21, "r²SCAN": -1.04, "PBEsol": -1.14, "LDA": -1.34}, "e31_C_per_m2": {"r²SCAN+rVV10": -1.2, "r²SCAN": -1.38, "PBEsol": -1.15, "LDA": -0.93}, "e32_C_per_m2": {"r²SCAN+rVV10": -1.64, "r²SCAN": -1.62, "PBEsol": -1.57, "LDA": -1.54}, "e15_C_per_m2": {"r²SCAN+rVV10": -0.14, "r²SCAN": -0.17, "PBEsol": -0.13, "LDA": -0.08}, "e24_C_per_m2": {"r²SCAN+rVV10": 0.75, "r²SCAN": 0.75, "PBEsol": 0.8, "LDA": 0.81}, "d33f_pm_per_V": {"r²SCAN+rVV10": -2.98, "r²SCAN": -2.54, "PBEsol": -2.89, "LDA": -3.3}, "C11_C22_C33_GPa": {"r²SCAN+rVV10": [436, 411, 408], "r²SCAN": [419, 411, 411], "PBEsol": [419, 394, 393], "LDA": [451, 412, 407]}, "C23_C13_C12_GPa": {"r²SCAN+rVV10": [141, 131, 181], "r²SCAN": [141, 125, 172], "PBEsol": [139, 131, 176], "LDA": [147, 146, 195]}, "C44_C55_C66_GPa": {"r²SCAN+rVV10": [96, 102, 145], "r²SCAN": [94, 96, 140], "PBEsol": [88, 95, 137], "LDA": [93, 103, 147]}, "gap_eV": {"r²SCAN+rVV10": 4.6, "r²SCAN": 4.59, "PBEsol": 4.04, "LDA": 4.06, "HSE06": 5.74}, "lattice_constants_A": {"r²SCAN+rVV10": [5.198, 4.989, 5.096], "r²SCAN": [5.214, 5.0, 5.11], "PBEsol": [5.19, 4.984, 5.09], "LDA": [5.146, 4.947, 5.049]}, "what_explains_them_in_r²SCAN+rVV10": {"volume_per_cation_site_A3": 33.04, "density_g_per_cm3": 8.386, "by_element": {"Hf": {"coordination": 6.8, "bond_A": 2.126, "bader_charge_e": 2.73, "mean_born_charge_e": 5.25, "shift_against_O_pm_per_MV_per_cm": 0.7, "shift_against_O_pm_per_percent_of_strain": -0.93}, "Zr": {"coordination": 6.8, "bond_A": 2.137, "bader_charge_e": 2.69, "mean_born_charge_e": 5.34, "shift_against_O_pm_per_MV_per_cm": 0.76, "shift_against_O_pm_per_percent_of_strain": -0.99}, "O": {"coordination": 3.4, "bond_A": 2.13, "bader_charge_e": -1.35, "mean_born_charge_e": -2.65}}, "mean_stress_in_the_plane_GPa": -5.0, "anions'_mean_polar_shift_A": 0.296, "effective_polar_frequency_per_cm": 320, "ions'_part_of_the_permittivity_33": {"linear": 18.4, "between fields of ±1 MV/cm": 18.4}, "with_the_ions_clamped": {"e33_C_per_m2": 0.66, "C33_GPa": 447}, "ions'_part_of_e33_C_per_m2": {"linear": -1.88, "between strains of ±0.5%": -1.88}}}, "tetragonal (P4₂/nmc)": {"orientation": "It has its fourfold axis in the film's plane.", "mean_static_permittivity": {"r²SCAN+rVV10": 50.9, "r²SCAN": 60.5, "PBEsol": 54.8, "LDA": 43.8}, "static_permittivity_normal_to_the_film": {"r²SCAN+rVV10": 72.1, "r²SCAN": 88.5, "PBEsol": 78.0, "LDA": 59.3}, "static_permittivity's_principal_values": {"r²SCAN+rVV10": [17.5, 63.0, 72.2], "r²SCAN": [17.4, 75.6, 88.6], "PBEsol": [18.7, 67.6, 78.0], "LDA": [18.9, 53.2, 59.3]}, "mean_optical_permittivity": {"r²SCAN+rVV10": 4.94, "r²SCAN": 4.91, "PBEsol": 5.38, "LDA": 5.4}, "gap_eV": {"r²SCAN+rVV10": 4.83, "r²SCAN": 4.84, "PBEsol": 4.24, "LDA": 4.18, "HSE06": 5.96}, "lattice_constants_A": {"r²SCAN+rVV10": [5.198, 4.989, 5.084], "r²SCAN": [5.214, 5.0, 5.096], "PBEsol": [5.19, 4.984, 5.075], "LDA": [5.146, 4.947, 5.032]}, "share_of_Hf_and_Zr_with_eight_bonds_of_those_that_vacancies_allow": {"r²SCAN+rVV10": 1.0, "r²SCAN": 1.0, "PBEsol": 1.0, "LDA": 1.0}, "what_explains_them_in_r²SCAN+rVV10": {"volume_per_cation_site_A3": 32.96, "density_g_per_cm3": 8.406, "by_element": {"Hf": {"coordination": 6.6, "bond_A": 2.135, "bader_charge_e": 2.74, "mean_born_charge_e": 5.33, "shift_against_O_pm_per_MV_per_cm": 2.7}, "Zr": {"coordination": 6.7, "bond_A": 2.148, "bader_charge_e": 2.7, "mean_born_charge_e": 5.41, "shift_against_O_pm_per_MV_per_cm": 2.5}, "O": {"coordination": 3.3, "bond_A": 2.142, "bader_charge_e": -1.36, "mean_born_charge_e": -2.68}}, "mean_stress_in_the_plane_GPa": -3.6, "anions'_mean_tetragonal_shift_along_a_b_c_A": [0.26, 0.0, 0.0], "effective_polar_frequency_per_cm": 196, "ions'_part_of_the_permittivity_33": {"linear": 67.0, "between fields of ±1 MV/cm": 66.6}}}, "monoclinic (P2₁/c)": {"orientation": "It has its long axis (when stress-free) along the film's normal and its twofold axis in the film's plane.", "mean_static_permittivity": {"r²SCAN+rVV10": 18.0, "r²SCAN": 18.4, "PBEsol": 18.9, "LDA": 18.0}, "static_permittivity_normal_to_the_film": {"r²SCAN+rVV10": 15.2, "r²SCAN": 15.5, "PBEsol": 15.8, "LDA": 15.0}, "static_permittivity's_principal_values": {"r²SCAN+rVV10": [14.9, 19.1, 20.1], "r²SCAN": [15.2, 19.6, 20.3], "PBEsol": [15.5, 20.0, 21.1], "LDA": [14.8, 18.9, 20.2]}, "mean_optical_permittivity": {"r²SCAN+rVV10": 4.77, "r²SCAN": 4.73, "PBEsol": 5.16, "LDA": 5.17}, "gap_eV": {"r²SCAN+rVV10": 4.39, "r²SCAN": 4.36, "PBEsol": 3.77, "LDA": 3.78, "HSE06": 5.48}, "lattice_constants_A": {"r²SCAN+rVV10": [5.198, 4.989, 5.301], "r²SCAN": [5.214, 5.0, 5.337], "PBEsol": [5.19, 4.984, 5.313], "LDA": [5.146, 4.947, 5.263]}, "what_explains_them_in_r²SCAN+rVV10": {"angles_deg": [81.7, 90.0, 90.0], "volume_per_cation_site_A3": 34.01, "density_g_per_cm3": 8.146, "by_element": {"Hf": {"coordination": 6.7, "bond_A": 2.119, "bader_charge_e": 2.72, "mean_born_charge_e": 5.19, "shift_against_O_pm_per_MV_per_cm": 0.41}, "Zr": {"coordination": 6.7, "bond_A": 2.13, "bader_charge_e": 2.68, "mean_born_charge_e": 5.26, "shift_against_O_pm_per_MV_per_cm": 0.43}, "O": {"coordination": 3.4, "bond_A": 2.124, "bader_charge_e": -1.35, "mean_born_charge_e": -2.61}}, "mean_stress_in_the_plane_GPa": -5.2, "effective_polar_frequency_per_cm": 359, "ions'_part_of_the_permittivity_33": {"linear": 10.7, "between fields of ±1 MV/cm": 10.7}}}}, "changes": {"from": "Hf0.5Zr0.5O2, as a (001) film at 0% biaxial strain", "the polar phase's static permittivity normal to the film": {"r²SCAN+rVV10": -0.6, "r²SCAN": -0.7, "PBEsol": -0.6, "LDA": -0.4, "methods_agree_on_the_sign": "yes"}, "the polar phase's e33, in C/m²": {"r²SCAN+rVV10": 0.31, "r²SCAN": 0.34, "PBEsol": 0.3, "LDA": 0.27, "methods_agree_on_the_sign": "yes"}, "the polar phase's d33 with its plane clamped, in pm/V": {"r²SCAN+rVV10": 0.9, "r²SCAN": 0.95, "PBEsol": 0.94, "LDA": 0.86, "methods_agree_on_the_sign": "yes"}, "the tetragonal phase's static permittivity normal to the film, with its fourfold axis in the film's plane": {"r²SCAN+rVV10": -19.1, "r²SCAN": -29.3, "PBEsol": -22.1, "LDA": -12.4, "methods_agree_on_the_sign": "yes"}, "the monoclinic phase's static permittivity normal to the film, with its long axis (when stress-free) along the film's normal and its twofold axis in the film's plane": {"r²SCAN+rVV10": -0.2, "r²SCAN": -0.3, "PBEsol": -0.3, "LDA": -0.2, "methods_agree_on_the_sign": "too close to tell"}}, "r²SCAN+rVV10_structure_of_the_polar_phase": {"cell_A": [[10.396, 0.0, 0.0], [0.0, 9.979, 0.0], [-0.008, 0.01, 10.192]], "fractional_positions": {"Hf": "0.9839 0.9905 0.9999; 0.9838 0.9901 0.5001; 0.0168 0.7599 0.2506; 0.9837 0.4905 0.4994; 0.0161 0.2593 0.7496; 0.7336 0.7586 0.5000; 0.7337 0.2594 0.5003; 0.5163 0.7589 0.7496; 0.5161 0.7590 0.2498; 0.4834 0.4907 0.9997; 0.4836 0.4909 0.4998; 0.5162 0.2599 0.7499; 0.2664 0.9900 0.2498; 0.2339 0.7598 0.0004; 0.2339 0.7593 0.4997; 0.2337 0.2588 0.9994", "Zr": "0.0159 0.7590 0.7497; 0.9852 0.4911 0.0004; 0.0164 0.2580 0.2499; 0.7660 0.9917 0.7498; 0.7663 0.9905 0.2510; 0.7338 0.7588 0.0004; 0.7656 0.4910 0.7496; 0.7659 0.4914 0.2507; 0.7345 0.2594 0.0002; 0.4838 0.9909 0.0001; 0.4844 0.9904 0.5005; 0.5154 0.2592 0.2502; 0.2658 0.9910 0.7503; 0.2662 0.4915 0.7499; 0.2660 0.4919 0.2498; 0.2337 0.2585 0.5002", "O": "0.8684 0.8550 0.8751; 0.8817 0.8538 0.6237; 0.8691 0.8523 0.3754; 0.8834 0.8538 0.1252; 0.9354 0.5881 0.8171; 0.8164 0.5882 0.5658; 0.9363 0.5883 0.3172; 0.8154 0.5878 0.0666; 0.8689 0.3535 0.8736; 0.8820 0.3530 0.6239; 0.8679 0.3537 0.3756; 0.8823 0.3541 0.1247; 0.9355 0.0889 0.8181; 0.8156 0.0880 0.5655; 0.9361 0.0868 0.3185; 0.8160 0.0875 0.0674; 0.6173 0.8954 0.8741; 0.6322 0.8940 0.6247; 0.6182 0.8943 0.3750; 0.6315 0.8951 0.1254; 0.6849 0.6624 0.8167; 0.5664 0.6602 0.5683; 0.6852 0.6626 0.3180; 0.5649 0.6606 0.0690; 0.6171 0.3962 0.8748; 0.6315 0.3952 0.6243; 0.6181 0.3959 0.3760; 0.6313 0.3966 0.1244; 0.6844 0.1627 0.8163; 0.5656 0.1616 0.5683; 0.6856 0.1619 0.3188; 0.5659 0.1613 0.0676; 0.3682 0.8525 0.8746; 0.3818 0.8519 0.6245; 0.3679 0.8529 0.3741; 0.3810 0.8529 0.1251; 0.4360 0.5882 0.8177; 0.3161 0.5883 0.5659; 0.4362 0.5884 0.3179; 0.3157 0.5887 0.0658; 0.3686 0.3532 0.8746; 0.3829 0.3539 0.6245; 0.3682 0.3547 0.3747; 0.3820 0.3540 0.1233; 0.4351 0.0886 0.8164; 0.3152 0.0872 0.5665; 0.4351 0.0868 0.3162; 0.3147 0.0883 0.0678; 0.1181 0.8960 0.8759; 0.1319 0.8954 0.6239; 0.1186 0.8965 0.3750; 0.1320 0.8964 0.1251; 0.1853 0.6618 0.8194; 0.0668 0.6605 0.5666; 0.1855 0.6632 0.3175; 0.0662 0.6621 0.0694; 0.1182 0.3947 0.8744; 0.1307 0.3958 0.6244; 0.1176 0.3962 0.3747; 0.1332 0.3945 0.1240; 0.1851 0.1626 0.8172; 0.0650 0.1601 0.5689; 0.1857 0.1609 0.3168; 0.0657 0.1612 0.0657"}}, "run_times": ["one phase's search with PET-MAD, and its r²SCAN+rVV10 relaxations in our DFT code, 3 runs (96 atoms): 60 to 85 s each on 4 vCPUs (AMD EPYC).", "one phase's r²SCAN+rVV10 relaxations in our DFT code as a clamped film, with starts and steps from PET-MAD, 3 runs (96 atoms): 33 to 122 s each on 16 vCPUs (AMD EPYC).", "r²SCAN+rVV10 relaxations and responses to fields and strains, for 3 phases, in our DFT code (96 atoms): 3,127 s on 16 vCPUs (AMD EPYC).", "the phases relaxed again in r²SCAN, in our DFT code, with steps from PET-MAD (96 atoms): 286 s on 4 vCPUs (AMD EPYC).", "r²SCAN relaxations and responses to fields and strains, for 3 phases, in our DFT code (96 atoms): 2,343 s on 8 vCPUs (AMD EPYC).", "the phases relaxed again in PBEsol, in our DFT code, with steps from PET-MAD (96 atoms): 169 s on 4 vCPUs (AMD EPYC).", "PBEsol relaxations and responses to fields and strains, for 3 phases, in our DFT code (96 atoms): 1,621 s on 8 vCPUs (AMD EPYC).", "the phases relaxed again in LDA, in our DFT code, with steps from PET-MAD (96 atoms): 181 s on 4 vCPUs (AMD EPYC).", "LDA relaxations and responses to fields and strains, for 3 phases, in our DFT code (96 atoms): 1,533 s on 8 vCPUs (AMD EPYC).", "HSE06 single points in our DFT code, with a search for lower electronic states (96 atoms): 35 s on one H200."]}